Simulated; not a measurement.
{"material": "amorphous SiO₂/largely crystalline HfO₂ with an oxide layer of 50% Be and 50% Ra", "family": "dipole layers between amorphous silica and largely crystalline hafnia", "design": {"dopant": "Ra", "codopant": "Be", "share": 50}, "added_cations_1e14_per_cm2": {"Be": 3.63, "Ra": 3.63}, "method": "Learned potentials made this structure. NEP89 quenched the two films, and PET-MAD relaxed them, and then, with every mass set to 25 u, melted the middle of the stack at 5000 K, held it at 3200 K for 4.5 ps, cooled it to 1400 K in 9 ps and then to 100 K, and relaxed it. r²SCAN at 500 eV (PAW, Γ point, dipole correction) then relaxed it for up to 12 steps, towards 0.12 eV/Å. Atoms tagged 0 stayed where the potentials put them, and those tagged 2 moved as one body. The undoped stacks' and crystalline oxides' values were calculated beforehand in the DFT code, with the same PAW files. A threshold shift is the vacuum step of a blank, which is the same stack with a layer of HfO₂, less this stack's.", "check_against_measurements": "This method missed its check: for six elements, differences between mean shifts were 0.32 V off, where 0.25 was allowed and predicting no change gives 0.44. That supports a large change's direction, and not its size. The other quantities are unchecked. No measured shift was compared for Be. No measured shift was compared for Ra.", "limits": "There is no silicon channel, gate metal or fixed charge, and the layer was put at the interface by hand. The potentials have no explicit long-range electrostatics. PET-MAD's energies favour large dipoles more than r²SCAN's do, so it probably exaggerates differences between layers. The slab's free faces can set its gap. The melt's height is fixed by an assumed volume for each oxide, which the added thickness mostly repeats.", "note": "This is one small glass. Its step scatters from glass to glass by 0.6 to 1.2 V, depending on the layer, so only the mean of many is a prediction. A state's shares are as the DFT code divides it among the atoms, and another division would give other shares.", "zero_of_the_shifts": "The blank only adds HfO₂ to HfO₂, which should shift nothing, yet its vacuum step lies 0.26 ± 0.05 V from that of the stack with no layer, for an unknown cause. So the zero of these shifts is unsure by about that much, and those from the blank were mostly more negative than the measured ones.", "threshold_shift_of_all_cells_V": {"mean": -0.628, "standard_error": 0.077, "cells": 128, "mean_from_the_stack_with_no_layer": -0.363}, "r2SCAN": {"vacuum_step_hafnia_less_silica_eV": -0.43, "slab_gap_eV": 4.127, "highest_filled_state_shares": {"O": 0.94, "Si": 0.0, "Hf": 0.05, "Ra": 0.01, "Be": 0.0}, "lowest_empty_state_shares": {"O": 0.47, "Si": 0.02, "Hf": 0.47, "Ra": 0.02, "Be": 0.02}, "threshold_shift_V": -0.538, "largest_force_left_eV_per_angstrom": 0.07, "dopants": {"Be": {"effective_coordination_number": 2.93, "oxygen_bond_angstrom": 1.564, "share_of_its_oxygens_on_Si": 0.45, "share_of_its_oxygens_on_Hf": 0.55}, "Ra": {"effective_coordination_number": 6.64, "oxygen_bond_angstrom": 2.829, "share_of_its_oxygens_on_Si": 0.15, "share_of_its_oxygens_on_Hf": 0.92}}, "Si_O_Si_bridges": 44, "oxygens_on_one_Si": 8, "O_O_bonds": 0}, "structure_from_the_learned_potentials": {"cell_angstrom": [10.5, 10.5, 29.0], "elements": "O O O Si O O Si O O Si Si Si O O Si Si O Si O Si O Si Si Si O O Si O Si O O O Si Si O O Si O O Si O O Si O O O O O O O O O O Si O Si Si O O Si O O O O O O O O Si O O O O Hf Hf O O O O O O O O Hf Hf O O Hf O O O Hf O O O O Hf Hf O O O O Hf O Hf O O O Hf O Hf Hf O O O O O Hf Hf Hf O O O Hf Hf O O Hf O Hf O O O Hf O Hf O O O O Hf O Hf O O O Ra O Be Ra Be O O Ra O Ra Be Be O O", "tags": "0110111100111100010000100000110111010111101111010000110011100111100010102121122122212112121111111122221112222122121112211221221112222211211222111111111111111111", "positions_angstrom": [[9.99, 1.163, 5.414], [6.454, 1.406, 10.775], [2.034, 7.528, 12.905], [6.334, 0.602, 7.204], [10.493, 8.689, 9.374], [7.453, 5.0, 12.914], [8.098, 3.576, 13.496], [1.799, 9.748, 11.432], [8.33, 4.993, 7.907], [7.31, 4.896, 9.171], [10.309, 1.919, 9.348], [3.988, 8.908, 9.547], [6.927, 9.27, 10.886], [0.009, 3.265, 10.212], [10.016, 8.405, 7.795], [2.273, 7.023, 7.024], [2.165, 5.665, 6.126], [8.058, 6.019, 11.766], [5.89, 4.426, 8.49], [10.462, 2.546, 6.203], [2.137, 4.033, 8.196], [7.879, 7.685, 5.981], [2.872, 3.54, 11.846], [8.198, 4.75, 6.29], [9.816, 9.944, 7.294], [5.176, 10.099, 6.652], [4.969, 8.501, 6.874], [7.59, 0.715, 6.186], [7.829, 2.223, 10.787], [7.362, 6.098, 10.278], [8.616, 7.689, 7.418], [2.737, 2.001, 11.498], [0.27, 4.581, 11.097], [7.695, 9.096, 12.304], [2.608, 6.528, 8.549], [7.716, 3.664, 10.116], [9.007, 10.452, 5.969], [9.627, 3.603, 14.073], [3.256, 4.495, 10.551], [6.286, 10.481, 10.04], [0.46, 1.393, 12.736], [3.49, 7.952, 6.43], [2.882, 8.604, 12.176], [8.02, 7.477, 12.453], [8.883, 1.387, 9.886], [5.033, 0.371, 15.172], [8.546, 9.016, 5.217], [9.553, 5.414, 11.69], [6.987, 0.029, 8.569], [0.841, 7.789, 7.073], [8.214, 6.169, 5.447], [1.482, 3.083, 5.843], [3.754, 8.051, 10.9], [5.141, 9.554, 14.208], [6.249, 7.796, 6.136], [5.566, 3.624, 7.091], [2.346, 5.153, 9.359], [3.91, 9.452, 13.147], [0.865, 0.762, 9.8], [2.477, 4.132, 6.611], [10.492, 2.224, 7.786], [8.18, 2.47, 12.336], [4.69, 10.309, 9.934], [2.518, 9.304, 8.945], [3.728, 3.858, 13.166], [5.664, 2.043, 7.404], [4.088, 3.887, 6.463], [4.992, 8.235, 8.463], [1.217, 9.67, 9.839], [6.736, 4.058, 6.043], [0.997, 5.609, 10.122], [9.41, 3.754, 5.86], [3.542, 0.437, 21.769], [3.547, 0.573, 19.696], [2.13, 5.694, 22.254], [1.349, 2.965, 14.85], [4.104, 6.862, 18.9], [8.75, 2.195, 23.734], [8.752, 9.191, 23.735], [6.578, 5.653, 20.147], [1.015, 0.444, 21.969], [6.266, 3.945, 21.969], [0.693, 9.195, 23.781], [8.742, 8.067, 18.518], [10.046, 0.443, 23.361], [9.618, 3.634, 18.693], [0.363, 7.498, 18.29], [2.131, 9.194, 22.254], [7.081, 3.257, 14.699], [8.751, 5.695, 23.736], [9.903, 5.3, 16.435], [0.204, 5.344, 18.422], [2.315, 2.063, 20.116], [6.392, 0.527, 17.35], [8.867, 6.012, 19.051], [7.649, 2.146, 20.062], [5.772, 7.473, 19.746], [6.474, 2.364, 16.356], [8.794, 7.438, 21.776], [3.501, 9.191, 23.727], [8.794, 0.439, 21.778], [0.692, 2.195, 23.782], [4.703, 9.77, 16.968], [7.259, 8.99, 20.169], [3.195, 3.813, 15.083], [6.267, 0.446, 21.968], [3.541, 3.941, 21.771], [1.013, 3.944, 21.966], [4.794, 7.444, 23.356], [0.614, 0.029, 17.319], [7.382, 9.195, 22.262], [2.129, 2.195, 22.253], [5.006, 9.526, 19.06], [5.94, 2.194, 23.782], [1.736, 5.788, 19.766], [6.808, 7.547, 18.059], [8.856, 1.893, 16.416], [4.794, 0.443, 23.354], [10.046, 3.943, 23.36], [10.318, 3.393, 16.156], [3.255, 0.591, 17.611], [1.016, 7.443, 21.968], [6.267, 7.445, 21.97], [7.829, 4.148, 19.404], [4.794, 3.943, 23.355], [5.941, 5.693, 23.783], [8.648, 10.177, 18.506], [9.406, 10.396, 16.405], [5.03, 8.426, 15.43], [7.381, 2.195, 22.26], [3.499, 2.192, 23.724], [3.501, 5.695, 23.726], [0.694, 5.693, 23.78], [10.046, 7.443, 23.36], [2.234, 9.366, 20.079], [2.28, 7.682, 19.044], [3.543, 7.439, 21.769], [6.873, 3.77, 17.713], [8.845, 8.391, 16.566], [8.791, 3.942, 21.778], [7.381, 5.694, 22.262], [5.94, 9.196, 23.782], [6.784, 0.377, 19.364], [1.337, 3.843, 17.443], [1.252, 4.026, 12.31], [4.643, 3.069, 16.256], [10.36, 1.35, 19.601], [6.599, 9.369, 13.515], [10.028, 0.212, 13.232], [1.149, 7.3, 15.172], [1.601, 1.033, 11.756], [8.963, 10.016, 12.377], [3.08, 5.584, 15.65], [6.96, 6.45, 15.672], [5.161, 1.632, 19.57], [3.829, 4.06, 18.927], [0.518, 2.821, 13.446], [2.051, 10.147, 17.31], [2.742, 8.724, 17.252], [10.163, 10.182, 14.665]]}, "structure_after_r2SCAN": {"cell_angstrom": [10.5, 10.5, 29.0], "elements": "O O O Si O O Si O O Si Si Si O O Si Si O Si O Si O Si Si Si O O Si O Si O O O Si Si O O Si O O Si O O Si O O O O O O O O O O Si O Si Si O O Si O O O O O O O O Si O O O O Hf Hf O O O O O O O O Hf Hf O O Hf O O O Hf O O O O Hf Hf O O O O Hf O Hf O O O Hf O Hf Hf O O O O O Hf Hf Hf O O O Hf Hf O O Hf O Hf O O O Hf O Hf O O O O Hf O Hf O O O Ra O Be Ra Be O O Ra O Ra Be Be O O", "tags": "0110111100111100010000100000110111010111101111010000110011100111100010102121122122212112121111111122221112222122121112211221221112222211211222111111111111111111", "positions_angstrom": [[9.99, 1.163, 5.414], [6.384, 1.41, 10.685], [2.181, 7.602, 12.963], [6.334, 0.602, 7.204], [10.48, 8.685, 9.372], [7.363, 4.945, 12.822], [7.945, 3.498, 13.419], [1.82, 9.777, 11.403], [8.33, 4.993, 7.907], [7.31, 4.896, 9.171], [10.288, 1.907, 9.341], [3.952, 8.917, 9.509], [6.787, 9.224, 10.827], [-0.044, 3.262, 10.184], [10.016, 8.405, 7.795], [2.273, 7.023, 7.024], [2.165, 5.665, 6.126], [7.968, 6.014, 11.737], [5.89, 4.426, 8.49], [10.462, 2.546, 6.203], [2.137, 4.033, 8.196], [7.879, 7.685, 5.981], [2.747, 3.636, 12.02], [8.198, 4.75, 6.29], [9.816, 9.944, 7.294], [5.176, 10.099, 6.652], [4.969, 8.501, 6.874], [7.59, 0.715, 6.186], [7.776, 2.192, 10.719], [7.291, 6.109, 10.245], [8.616, 7.689, 7.418], [2.704, 2.083, 11.652], [0.184, 4.594, 11.05], [7.664, 9.083, 12.188], [2.608, 6.528, 8.549], [7.718, 3.663, 10.102], [9.007, 10.452, 5.969], [9.457, 3.507, 13.986], [3.143, 4.538, 10.652], [6.21, 10.471, 9.997], [0.334, 1.341, 12.607], [3.49, 7.952, 6.43], [2.948, 8.671, 12.156], [7.861, 7.455, 12.448], [8.848, 1.376, 9.825], [5.082, 0.476, 15.063], [8.546, 9.016, 5.217], [9.474, 5.463, 11.615], [6.987, 0.029, 8.569], [0.841, 7.789, 7.073], [8.214, 6.169, 5.447], [1.482, 3.083, 5.843], [3.761, 8.072, 10.86], [5.22, 9.684, 14.072], [6.249, 7.796, 6.136], [5.566, 3.624, 7.091], [2.313, 5.154, 9.381], [4.017, 9.607, 12.984], [0.862, 0.762, 9.742], [2.477, 4.132, 6.611], [10.492, 2.224, 7.786], [8.057, 2.372, 12.282], [4.616, 10.352, 9.826], [2.477, 9.282, 8.908], [3.42, 4.02, 13.422], [5.664, 2.043, 7.404], [4.088, 3.887, 6.463], [4.992, 8.235, 8.463], [1.202, 9.677, 9.834], [6.736, 4.058, 6.043], [0.91, 5.603, 10.049], [9.41, 3.754, 5.86], [3.539, 0.184, 21.604], [3.509, 0.343, 19.549], [2.127, 5.441, 22.089], [1.15, 2.784, 14.727], [4.184, 6.672, 18.687], [8.748, 1.942, 23.569], [8.749, 8.938, 23.57], [6.642, 5.39, 19.973], [1.012, 0.191, 21.804], [6.263, 3.692, 21.804], [0.69, 8.942, 23.616], [8.796, 7.802, 18.223], [10.043, 0.19, 23.196], [9.635, 3.363, 18.285], [0.398, 7.258, 17.987], [2.128, 8.94, 22.089], [6.879, 3.233, 14.582], [8.748, 5.442, 23.571], [9.898, 5.113, 16.25], [0.289, 5.125, 18.159], [2.304, 1.825, 19.967], [6.34, 0.399, 17.235], [9.001, 5.734, 18.924], [7.674, 1.928, 19.873], [5.852, 7.22, 19.555], [6.264, 2.193, 16.162], [8.791, 7.185, 21.612], [3.498, 8.938, 23.562], [8.791, 0.186, 21.613], [0.689, 1.942, 23.617], [4.651, 9.682, 16.826], [7.212, 8.777, 20.015], [2.816, 3.806, 15.415], [6.264, 0.193, 21.804], [3.538, 3.688, 21.606], [1.01, 3.691, 21.801], [4.791, 7.191, 23.191], [0.559, -0.111, 17.017], [7.379, 8.942, 22.097], [2.126, 1.942, 22.088], [5.012, 9.3, 18.819], [5.937, 1.941, 23.617], [1.793, 5.594, 19.518], [6.894, 7.201, 17.886], [8.655, 1.657, 16.151], [4.79, 0.19, 23.189], [10.043, 3.69, 23.195], [10.14, 3.167, 16.051], [3.202, 0.468, 17.465], [1.013, 7.19, 21.803], [6.264, 7.192, 21.806], [7.899, 3.914, 19.163], [4.791, 3.69, 23.19], [5.938, 5.44, 23.618], [8.627, 9.879, 18.288], [9.299, 10.217, 16.182], [5.108, 8.488, 15.21], [7.378, 1.942, 22.096], [3.496, 1.939, 23.559], [3.498, 5.442, 23.561], [0.691, 5.44, 23.616], [10.043, 7.19, 23.195], [2.253, 9.076, 19.871], [2.349, 7.46, 18.716], [3.54, 7.186, 21.604], [6.811, 3.561, 17.567], [8.821, 8.173, 16.299], [8.788, 3.689, 21.613], [7.378, 5.442, 22.098], [5.938, 8.943, 23.617], [6.782, 0.162, 19.205], [1.388, 3.534, 17.152], [1.086, 4.049, 12.304], [4.485, 3.04, 16.236], [10.347, 1.073, 19.426], [6.697, 9.589, 13.412], [9.961, 0.103, 13.031], [0.819, 7.284, 15.049], [1.608, 1.06, 11.802], [9.01, 9.887, 12.061], [2.715, 5.587, 16.03], [6.589, 6.171, 15.483], [5.147, 1.364, 19.495], [3.952, 3.877, 18.901], [0.347, 2.738, 13.374], [2.007, 10.028, 17.077], [2.727, 8.625, 17.0], [10.026, 10.0, 14.424]]}, "run_times": ["melt and quench of 2 cells with the learned potential PET-MAD, 64 runs (160 atoms): 2,158 to 6,108 s each on 4 vCPUs (AMD EPYC, Intel Xeon).", "r²SCAN relaxation, 128 runs (160 atoms): 242 to 1,417 s each on 16 vCPUs (AMD EPYC, Intel Xeon).", "HSE06 single point, 4 runs (160 atoms): 644 to 973 s each on 16 vCPUs (AMD EPYC, Intel Xeon)."]}